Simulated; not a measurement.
{"formula": "C4H16Cd2O15S", "space_group": "C2/c", "property": "band gap", "method": {"name": "HSE06, without phonons or spin–orbit coupling, but for the values that name the coupling", "program": "dft"}, "notes": ["Coordinates of k are in the reciprocal axes of the conventional cell."], "caution": "The crystal's structure or ground state is in some doubt; see the notes after the results.", "structure": {"cell": {"a": 12.927, "b": 8.439, "c": 13.576, "beta": 106.58}, "sites": [["Cd", "8f", 0.2252, 0.1163, 0.1712], ["H", "8f", 0.053, 0.3471, 0.2373], ["H", "8f", 0.0406, 0.2033, 0.5069], ["H", "8f", 0.0656, 0.4416, 0.8354], ["H", "8f", 0.078, 0.2554, 0.8496], ["H", "8f", 0.1128, -0.009, 0.4512], ["H", "8f", 0.1573, 0.272, 0.4773], ["H", "8f", 0.1354, 0.3392, 0.0013], ["H", "8f", 0.1526, 0.4298, 0.1053], ["C", "8f", 0.1285, 0.1913, 0.5272], ["C", "8f", 0.1752, 0.2452, 0.6368], ["O", "4e", 0, 0.4206, 0.25], ["O", "8f", 0.023, 0.077, 0.8428], ["O", "8f", 0.0939, 0.1278, 0.2545], ["O", "8f", 0.1149, 0.3574, 0.8722], ["O", "8f", 0.1602, 0.0327, 0.5163], ["O", "8f", 0.143, 0.3233, 0.0748], ["O", "8f", 0.1583, 0.3858, 0.6592], ["O", "8f", 0.2305, 0.1504, 0.7031], ["S", "4e", 0, 0.0249, 0.25]], "relaxed_in": "r²SCAN+rVV10", "starting_structure": "a measured one from the Crystallography Open Database"}, "values": {"band_gap_eV": 6.45, "gap_type": "indirect", "valence_top_at": "zone-boundary point k = (1, 0, 0)", "conduction_bottom_at": "Γ", "least_direct_gap_eV": 6.49, "least_direct_gap_at": "Γ", "band_gap_with_spin_orbit_eV": 6.45}, "ground_state": {"method": "r²SCAN+rVV10", "program": "dft", "energy_above_hull_meV_per_atom": 72, "band_gap_eV": 5.15, "magnetic_order": "none"}, "notes_on_the_results": {"notes": ["Spin–orbit coupling doesn't change the gap in r²SCAN on this structure, and so is taken not to change HSE06's.", "The remaining notes are on the crystal's structure and ground state.", "The crystal's relaxation moved far from the starting structure.", "Its volume ends 7% smaller than in the measured structure from which it began. The calculation leaves out thermal and zero-point expansion."], "on_the_method": {"known_error": "In our tests on 19 crystals other than halides to which it gave over 6 eV, HSE06 missed the measured gap, mostly an edge of absorption, by 0.65 eV on average, and was usually too narrow."}}, "run_times": {"this_property": ["HSE06 single point with band energies (76 atoms, 9 k-points, bands at 5 k-points): 41 s on 16 vCPUs (AMD EPYC).", "r²SCAN single point, 2 runs (76 atoms): 12 s (18 k-points) and 20 s (64 k-points) on 16 vCPUs (AMD EPYC).", "r²SCAN single point with band energies, 2 runs (76 atoms, 18 k-points): 13 s (bands at 10 k-points) and 36 s (bands at 51 k-points) on 16 vCPUs (AMD EPYC).", "r²SCAN+SOC single point with band energies (76 atoms, 18 k-points, with a search for the band edges over many further k-points): 40 s on 16 vCPUs (AMD EPYC).", "Together these used 43 vCPU-minutes.", "Of these, the runs added for a study of the band edges with spin–orbit coupling (methods run: r²SCAN, r²SCAN+SOC) used 32 vCPU-minutes.", "A calculation may also rest on runs that weren't added for it."]}}